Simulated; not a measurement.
{"title": "A matched pair for the selective deposition of HfO₂: Hf(NMe₂)₄, with no inhibitor, on Mo₂N(001) and on HfO₂", "precursor": "Hf(NMe₂)₄ [tetrakis(dimethylamido)hafnium]", "series": ["Selective deposition: Hf(NMe₂)₄ [tetrakis(dimethylamido)hafnium], with no inhibitor, on two surfaces. The first is each member in turn, and the second is amorphous HfO₂ with 6.7 OH per nm²"], "method": "Plane-wave PAW DFT, on periodic slabs. Learned potentials quenched any glass and proposed the poses and paths, and r²SCAN+rVV10 refined the lowest, so it gives the structures, bond lengths and charges. The other functionals' energies are single points on those structures, with hybrids only where the slab has a gap. A lower pose or path may exist, and only a few sorts of first reaction were searched.", "known_errors": "Such calculations failed our test of whether they predict a measured selectivity. A kinetic rule, which we fixed beforehand, turned their energies into a call of growth on one surface, on the other, or with no selectivity. It was right for 22 of 50 published cases (44%), where always saying “no selectivity” is right for 25. Of the 25 selective cases it got 6 and had 3 backwards, and it called 9 of the other 25 selective. Where all the functionals agreed it was right for 19 of 38. On 24 further cases it got 11, as does that same guess. This tests the slabs, the energies and that rule together, and says nothing of any one energy's accuracy. The simpler comparisons of rates that are given here weren't tested themselves, and neither they nor the methods' agreement should be read as a forecast of whether or where a film grows. Each surface is one small, ideal patch, which is taken to stay as it is. A rate is that of the most reactive site that was found, however scarce, so a face with few such sites can seem as reactive as one with many. Steps, grain boundaries, dirt, later reactions, the precursor's decomposition in the gas and the growth of nuclei are left out, so a ratio of first steps' rates isn't a film's selectivity. This method's transition states missed our check against measurements: r²SCAN+rVV10 put 18 of 19, mostly of small molecules on silicon and metals, lower against the gas than experiments do, and was off by 0.38 eV on average (76% of their mean size, or 3.7 decades in a rate at 250 °C), and rev-vdW-DF2 by 0.30 eV (59%). A second check judged r²SCAN+rVV10's mean errors by pass marks that we fixed beforehand. Its measurements are mostly of small molecules, and its desorptions mostly of weakly bound ones, near 200 K. The 55 free-energy barriers to desorption from metals were 22% off, mostly too high, which passes, but is no better than guessing one value for all (rev-vdW-DF2 was 30% off, mostly too low, and misses). Without Au and Ag r²SCAN+rVV10's error is 32%, which would miss. The 31 on bare oxides and graphite were 18% off, which passes (rev-vdW-DF2 was 29% off, and misses). The 20 prefactors of desorption were 1.5 decades off, mostly too high, which only just passes, but is no better than guessing one value for all. The 16 free-energy barriers to a first reaction on metals were 26% off, mostly too low, which misses (rev-vdW-DF2 was 26% off, mostly too low, and misses). The 14 free-energy barriers to a layer's decomposition on metals were 51% off, mostly too high, which misses, and is no better than guessing one value for all (rev-vdW-DF2 was 50% off, and misses). The worst was four times too high, in a perfect layer that left its fragments no free site, and 3 more layers gave no value. The 10 chances that a precursor reacts at a collision were 4.2 decades off, too high in 8, which misses, and is no better than guessing one value for all (rev-vdW-DF2 was 4.0 decades off, too high in 8, and misses). About half of those references are our estimates from the dose that saturates a face, whereas the calculation is for its best site. The 12 chances that H₂ or CH₄ reacts at a collision with a metal were 1.6 decades off, too high in 12, which passes (rev-vdW-DF2 was 1.0 decades off, too high in 10, and passes). The 43 full layers' densities were 27% off, which misses. On metals the outcome was right for 42 of 43 molecules that react on heating, and 18 of 27 that leave whole, which misses. Another 5 of its slowest cases hadn't ended. No rate was checked for a precursor of Mo, Ru or Hf, on a native oxide, or for any precursor on a layer. The Mo₂N(001) slab isn't in its lowest form. The values here count from the slab as it was prepared, unless they say otherwise.", "definitions": "Energies are electronic ones, in eV, with no zero-point term. A binding energy, a top and a reaction energy count from the surface and the molecule apart, and are negative where they lie lower. A reaction's top is its highest saddle, or what stands in for one, and its products may lie higher still. Its barrier is that top above the whole molecule's bound state, as it's given. No barrier was searched between that state and the gas or a path's start, so the desorption barrier is taken as the binding's size. A reaction's values are those of the site where its path was followed, and its product may lie lower at another. A table of the fastest reaction's rates takes each method's own fastest at each temperature. A star marks what is bound to the surface, and ·H a molecule or ligand that has taken up a hydrogen.", "rates": {"about": "Rates are by transition-state theory, from each named method's energies on r²SCAN+rVV10's structures, with a value for each temperature. The spread is the range of the methods' logarithms. rev-vdW-DF2 and optB88-vdW are close kin, so their agreement shows little. Gases are ideal, with their translation, rigid rotation, symmetry number and spin. Calculated vibrations are r²SCAN+rVV10's harmonic ones, of the whole molecule and of the surface's light atoms that it engages. A small imaginary one counts as real, and any under 50 cm⁻¹ is raised to that. Estimated vibrations come from a rule of ours, which turns a gas's rigid motions into soft vibrations and is fitted to calculated ones, so their prefactors are only typical ones. On 919 calculated states, most of them outside that fit, it misses the free energy's thermal part by 12% on average (about 13-fold in a rate at 280 °C), and by far more with bulky ligands, so it's shifted to match a like calculated state where there is one. Every site is taken to cover 0.2 nm², to match the calculated one, to ignore its neighbours and to trap each molecule that strikes it while it's empty. Desorption follows from that by detailed balance. “At once” marks a constant over kT/h, about 10¹³ s⁻¹, where this theory fails and no spread is given. A reaction's rate is how fast an unreacted site is converted for good, if that were its only reaction. A product can fall back until its by-product leaves, or until a further step uses it up, which is assumed to take a second. Only the time that a site spends unreacted is counted, so a rate can exceed that step's. An H atom that splits off an arriving molecule on a metal is assumed not to return. The rate includes the wait for a molecule, so it can't exceed the collisions, and methods that all reach that limit may still differ on the barrier. Tunnelling, other conformers and a weakly bound molecule's free gliding are left out, so the spread isn't the whole error. These are single steps on an ideal face, and not rates of growth.", "celsius": [150, 250, 350], "pressures_Pa": {"precursor": 10}}, "surfaces": {"Mo₂N(001)": {"is": "bare β-Mo₂N(001)", "note": "In r²SCAN+rVV10 this slab is slightly lower with weak magnetic moments, which may be an artefact of the functional.", "work_function_eV": {"r²SCAN+rVV10": 3.78}}, "HfO₂": {"is": "amorphous HfO₂ with 6.7 OH per nm²", "note": "This is one patch of 1.2 nm² of one glass, whose sites differ from each other and from other patches'.", "slab's_band_edges_from_the_vacuum_eV": {"r²SCAN+rVV10": {"highest_filled": -5.69, "lowest_empty": -1.4}, "HSE06-D3(BJ)": {"highest_filled": -6.39, "lowest_empty": -1.07}}}}, "precursor_on_the_clean_surfaces": {"Mo₂N(001)": {"cell": "1.44 nm², 96 atoms before the gas, 3×3 k-points and 510 eV", "whole_molecule": {"held_by": "1 bond between its Hf and the face's N and 3 bonds between its N and the face's Mo", "shortest_distances_Å": {"its Hf to the face's N": 2.29, "its N to the face's Mo": 2.25}, "its_most_stretched_bond": "Hf–N, by 9%", "bader_charge_of_the_bound_molecule_e": -0.24, "binding_energy_eV": {"r²SCAN+rVV10": -4.12, "rev-vdW-DF2": -3.51, "optB88-vdW": -3.63, "spread": "0.61 eV (15%)"}, "vibrations": "calculated", "desorption": {"log10_rate_constant_per_second": {"r²SCAN+rVV10": [-24.6, -15.4, -9.1], "rev-vdW-DF2": [-17.3, -9.5, -4.2], "optB88-vdW": [-18.7, -10.6, -5.1], "spread": [7.3, 5.9, 4.9]}}}, "fastest_reaction_by_r²SCAN+rVV10_at_250_C": {"equation": "Hf(NMe₂)₄ → C₈H₂₃HfN₄* + H*, by C–H scission, on the face's metal atoms", "doubts": ["Some of these results are doubtful; see the notes after them."], "sort": "scission of one of its C–H bonds on the face's metal atoms", "lengths_at_its_top_Å": {"C–H, parting": 1.6}, "bader_charge_of_the_gas's_atoms_at_its_end_e": -0.97, "barrier_eV": {"r²SCAN+rVV10": 0.6, "rev-vdW-DF2": 0.59, "optB88-vdW": 0.63, "spread": "0.04 eV (7%)"}, "reaction_energy_eV": {"r²SCAN+rVV10": -4.35, "rev-vdW-DF2": -3.72, "optB88-vdW": -3.8, "spread": "0.63 eV (14%)"}, "vibrations": "calculated", "notes_on_the_results": {"doubts": ["By r²SCAN+rVV10 at 250 °C its H could return within a second, so its rate holds only if that H is carried off."]}}, "log10_rate_of_the_fastest_reaction_per_site_per_second": {"r²SCAN+rVV10": [4.1, 4.1, 4.0], "rev-vdW-DF2": [4.1, 4.1, 4.0], "optB88-vdW": [4.1, 4.1, 4.0], "spread": [0.0, 0.0, 0.0]}, "other_reactions": [{"equation": "Hf(NMe₂)₄ → Hf(NMe₂)₃* + NMe₂*", "doubts": ["Some of these results are doubtful; see the notes after them."], "r²SCAN+rVV10": {"reaction_energy_eV": -3.66}, "notes_on_the_results": {"doubts": ["At 250 °C its product mostly falls back.", "Its saddle is very loose, or another motion's."]}}]}, "HfO₂": {"cell": "1.19 nm², 105 atoms before the gas, 1×1 k-points and 540 eV", "doubts": ["Some of these results are doubtful; see the notes after them."], "whole_molecule": {"held_by": "1 bond between its Hf and the face's O, 1 bond between its N and the face's Hf and 1 hydrogen bond between its N and the face's H", "shortest_distances_Å": {"its Hf to the face's O": 2.13, "its N to the face's Hf": 2.33, "its N to the face's H": 1.88}, "its_most_stretched_bond": "Hf–N, by 11%", "bader_charge_of_the_bound_molecule_e": 0.07, "binding_energy_eV": {"r²SCAN+rVV10": -2.19, "rev-vdW-DF2": -1.83, "optB88-vdW": -2.14, "HSE06-D3(BJ)": -2.18, "ωB97M-V": -2.24, "spread": "0.41 eV (19%)"}, "vibrations": "calculated", "desorption": {"log10_rate_constant_per_second": {"r²SCAN+rVV10": [-2.5, 2.2, 5.5], "rev-vdW-DF2": [1.7, 5.7, 8.3], "optB88-vdW": [-1.9, 2.7, 5.9], "HSE06-D3(BJ)": [-2.4, 2.3, 5.5], "ωB97M-V": [-3.2, 1.7, 5.0], "spread": [4.9, 4.0, 3.3]}}}, "fastest_reaction_by_r²SCAN+rVV10_at_250_C": {"equation": "O–H* + Hf(NMe₂)₄ → O–Hf(NMe₂)₃* + HNMe₂", "doubts": ["Some of these results are doubtful; see the notes after them."], "sort": "exchange of its NMe₂ with the face's O–H", "lengths_at_its_top_Å": {"O–H, parting": 1.1, "H–N, forming": 1.5, "Hf–O, forming": 2.56}, "barrier_eV": {"r²SCAN+rVV10": 0.13, "rev-vdW-DF2": 0.16, "optB88-vdW": 0.12, "HSE06-D3(BJ)": 0.13, "ωB97M-V": 0.11, "spread": "0.05 eV (38%)"}, "desorption_barrier_of_the_by_product_eV": {"r²SCAN+rVV10": 1.08, "rev-vdW-DF2": 0.94, "optB88-vdW": 1.08, "HSE06-D3(BJ)": 0.92, "ωB97M-V": 1.17, "spread": "0.25 eV (23%)"}, "vibrations": "calculated and estimated", "notes_on_the_results": {"doubts": ["Another proposed path, which might be lower, came to nothing in DFT."]}}, "log10_rate_of_the_fastest_reaction_per_site_per_second": {"r²SCAN+rVV10": [4.1, 4.1, 4.0], "rev-vdW-DF2": [4.1, 4.1, 3.9], "optB88-vdW": [4.1, 4.1, 4.0], "HSE06-D3(BJ)": [4.1, 4.1, 4.0], "ωB97M-V": [4.1, 4.1, 4.0], "spread": [0.0, 0.0, 0.1]}, "other_reactions": [{"equation": "Hf(NMe₂)₄ → HfC₈H₂₄N₄(H)*, with what it took from the face in brackets", "no_result": "DFT followed it, but its top, its product or its rate was unsound, so its values are left out. As calculated it wasn't clearly faster than those that are given, though it might be."}, {"equation": "Hf(NMe₂)₄ → Hf(NMe₂)₃* + NMe₂*", "no_result": "DFT followed it, but its top, its product or its rate was unsound, so its values are left out. As calculated it wasn't clearly faster than those that are given, though it might be."}], "notes_on_the_results": {"doubts": ["The face has rearranged under the bound molecule, in that 1 of its Hf–O bonds parted. The binding includes that, and no barrier to it was searched for."]}}}, "comparison": {"about": "These are calculated steps on ideal slabs, and no forecast of whether or where a film grows, even where the methods agree. A rule that we built on such steps called 22 of 50 published cases of selective deposition rightly (44%), where always saying “no selectivity” gets 25. What follows comes from the same states as the rates above. The precursor's uptake is how often an empty site gains it for at least a second. Where the bound molecule stays that long, every collision is assumed to count, less any that a calculated saddle before that state turns back. Otherwise it's the collisions times the chance of its likeliest reaction that leaves its central atom there. It has a range where a product can fall back or carry that atom off, or where the whole molecule, if it ignored its neighbours, would fill most sites but leaves within a second, as the further step that uses that state up takes a second or no time. Where r²SCAN+rVV10 has a by-product leave within that second, its calculated exit is the further step, and gives no range.", "log10_of_the_precursor's_uptake_on_Mo₂N(001)_over_that_on_HfO₂": {"r²SCAN+rVV10": [0.0, 0.0, 0.0], "rev-vdW-DF2": [0.0, 0.0, 0.2], "optB88-vdW": [0.0, 0.0, 0.0], "spread": [0.0, 0.0, 0.2]}, "at_250_C": "By r²SCAN+rVV10, on Mo₂N(001) the precursor binds by 4.1 eV and stays, and is assumed to be taken up at every collision, which is an upper limit, as any barrier on its way in is left out. On HfO₂ the precursor is taken up by reacting (O–H* + Hf(NMe₂)₄ → O–Hf(NMe₂)₃* + HNMe₂), at about 10^4 s⁻¹. Its calculated uptake is within tenfold on the two by all 3 methods. It's over 1 s⁻¹ on both by all 3 methods."}, "run_times": {"about": "Measured hours of all the calculations that this pair draws on, most of which other records share. A card is a GPU.", "programs": ["dft", "dft", "PET-MAD-S 1.6.0", "dft-python", "simple-dftd3 1.7"], "r²SCAN+rVV10": {"core_hours": 2467.32}, "rev-vdW-DF2": {"core_hours": 26.54}, "optB88-vdW": {"core_hours": 42.22}, "HSE06-D3(BJ)": {"core_hours": 3.02, "card_hours": 0.06}, "ωB97M-V": {"core_hours": 8.68, "card_hours": 0.14}, "searches, and other runs": {"core_hours": 259.74, "card_hours": 0.11}}}